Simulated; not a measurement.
{"formula": "VZnAl2", "space_group": "P4/mmm", "property": "magnetic ground state among collinear orders", "method": {"name": "r²SCAN", "program": "dft", "known_error": "On metals of V to Ni other than oxides and halides in our tests, it told rightly whether a magnet has a net moment or is an antiferromagnet in 82 of 96, made strong magnets' net moments 14% too large on average, and gave moments to 13 of 22 that have no magnetic order. Its competing phases and elements may have used any of our builds. Put on one zero, their energies agreed within 0.13 meV per atom in nine of ten, but about one magnetic run in fifty ended in another state."}, "notes": ["The moments are spins alone, and a site's is that within a sphere whose radius is about 0.4 of its atom's shortest bond.", "Plain r²SCAN's moments in the antiferromagnetic metals that we tested were about right where the measured ones are large, but 1 to 2 μB too high where those are about 2 μB or less. Plain r²SCAN also gives moments, small or large, to many metals that have no magnetic order."], "caution": "Some of these results are doubtful; see the notes after them.", "values": {"magnetic_order": "antiferromagnetic", "kind_of_order_is_decided_in_this_method": true, "net_moment_μB_per_formula_unit": 0.0, "site_moments_μB": {"V": [1.66, -1.66]}, "list_of_orders": [{"order": "the ground state's order (spins opposed in all of the V–V pairs at 3.74 Å and half at 3.88 Å)", "energy_meV_per_magnetic_atom": -11.3}, {"order": "no moments", "energy_meV_per_magnetic_atom": 0}, {"order": "spins opposed in none of the V–V pairs at 3.74 Å and half at 3.88 Å (1.0 μB on V)", "energy_meV_per_magnetic_atom": 23}, {"order": "spins opposed in all of the V–V pairs at 3.74 Å and none at 3.88 Å (1.2 μB on V)", "energy_meV_per_magnetic_atom": 55}]}, "structure": {"cell": {"a": 3.937, "c": 3.724}, "sites": [["V", "1a", 0, 0, 0], ["Zn", "1c", 0.5, 0.5, 0], ["Al", "2e", 0, 0.5, 0.5]], "relaxed_in": "r²SCAN", "starting_structure": "a calculated one, made by putting other elements into a structure from the Materials Project or the Crystallography Open Database and relaxing it with the learned potential PET-OMat"}, "ground_state": {"method": "r²SCAN", "program": "dft", "energy_above_hull_meV_per_atom": 45}, "notes_on_the_results": {"notes": ["By their coarse meshes of k-points, the list's energies can be several meV off.", "Spins are opposed in all of the V–V pairs at 3.72 Å and in half at 3.94 Å. The spins form alternating (101) layers, 2.7 Å apart. Only some starts reach its moments, and DFT often gives such a metal moments that the real one lacks, so this one's may not be real.", "This is the lowest state found from nine collinear starts. The list's distances and energies, per V, are from rougher runs with fewer k-points, on the structure relaxed from parallel spins. With the two compared states relaxed and with the full k-points, this state lies 39 meV per V below the state without moments.", "In its magnetic order, a distortion strains the crystal by up to 1.3%, which is averaged out in the structure that is given."]}}